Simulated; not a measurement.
{"material": "amorphous Bi₅₇Ta₂₂Nb₂₁ oxide", "family": "optical oxide films and glasses", "design": {"base": "Bi", "second": "Ta", "second_percent": 22, "third": "Nb", "third_percent": 21, "fourth": null, "fourth_percent": 0}, "nominal_atomic_percent": {"Bi": 19.45, "Nb": 7.17, "O": 65.87, "Ta": 7.51}, "method": "One cell of this glass, which learned potentials quenched from the melt and DFT then relaxed. One cell's values scatter about the glass's. Springs kept the hot anions from pairing. So fast a quench leaves more disorder than a real glass has, and the composition may really crystallise or unmix. VASP then calculated the cells in r²SCAN+rVV10 at one k-point, without spin. A cell counts as relaxed if no force is over 0.15 eV/Å. A learned potential proposes how the ions follow a strain or a field, and directions in which it slides are pinned. That can leave one cell's modulus a fifth too high. The moduli are Voigt's averages, an upper bound. Neighbours are counted within 1.32 times the cation's usual distance to its three nearest anions, and their means are over the cations. The mean bond length averages each kind of bond's median. The formation energy is from the elements' crystals and molecules, whose runs had their own cutoff and k-meshes, with no correction. The electrons' responses are plain r²SCAN's. The spectrum is of independent electrons on a finer mesh, with the empty bands raised by HSE06's shift. Tauc's line is fitted where α is 30,000 to 200,000 per cm, and no gap is given where it ends well below the cells' lowest transitions. The index is at 633 nm, from ε∞ in a finite field, with that spectrum's dispersion.", "check_against_measurements": {"summary": "Against measurements on dense films and bulk glasses of oxides and oxynitrides, this method's mean error, and its root-mean-square error in a change, were: density 1% low and 5% (45 cases); Young's modulus 18% low and 21% (29 cases); index 1% high and 3% (34 cases); dielectric constant κ 3% low and 37% (76 cases); Tauc gap 13% low and 23% (31 cases, and 1 with no value). Over amorphous materials of all sorts, they were 1% high and 2% for 50 bond lengths, and 1% high and 13% for 53 coordination numbers. No formation energy or thermal conductivity was compared.", "properties": {"density": {"bar": "met", "least_change_taken_as_resolved": "12%"}, "Young's modulus": {"bar": "missed, with an error in a change of 21% (23% among films), against a bar of 11% and 64% for predicting no change", "least_change_taken_as_resolved": "26%"}, "refractive index": {"bar": "missed, with an error in a change of 4.1% among films, against a bar of 3.5% and 19% for predicting no change", "least_change_taken_as_resolved": "7%"}, "dielectric constant κ": {"bar": "missed, with an error in a change of 37% (45% among films), against a bar of 15% and 90% for predicting no change", "least_change_taken_as_resolved": "57%"}, "Tauc gap": {"bar": "missed, with an error in a change of 23%, against a bar of 9% and 39% for predicting no change", "least_change_taken_as_resolved": "26%"}, "mean bond length": {"bar": "missed, with an error in a change of 2.7% among films, against a bar of 2% and 22% for predicting no change", "least_change_taken_as_resolved": "4%"}, "mean coordination number": {"bar": "missed, with an error in a change of 13% (15% among films), against a bar of 10% and 69% for predicting no change", "least_change_taken_as_resolved": "17%"}}}, "atoms_in_the_cell": {"Bi": 19, "Nb": 8, "O": 66, "Ta": 7}, "density_g_per_cm3": 7.433, "youngs_modulus_gpa": 59.606, "mean_coordination": 5.853, "mean_bond_length_angstrom": 2.2, "formation_energy_ev_per_atom": -2.177, "bulk_modulus_gpa": 45.473, "shear_modulus_gpa": 23.256, "failures": [], "structure_from_the_learned_potential": {"cubic_cell_side_angstrom": 11.787, "positions_angstrom": {"Bi": [[2.759, 3.759, 5.543], [2.069, 8.331, 4.323], [2.748, 3.992, 10.741], [4.116, 0.499, 11.02], [10.706, 10.681, 3.159], [6.753, 10.372, 5.315], [10.276, 9.688, 11.236], [8.772, 8.83, 7.935], [9.18, 0.913, 6.573], [4.088, 0.253, 7.016], [4.179, 2.734, 1.977], [6.355, 8.796, 10.798], [8.687, 4.934, 1.26], [11.053, 6.434, 4.649], [8.019, 1.491, 1.993], [10.116, 2.493, 9.706], [1.315, 11.03, 9.356], [5.548, 6.325, 4.295], [0.671, 1.125, 0.582]], "Nb": [[7.102, 11.734, 9.147], [5.067, 4.5, 8.043], [2.67, 11.732, 3.559], [0.41, 1.48, 7.164], [10.92, 2.669, 3.699], [0.044, 10.126, 6.255], [5.068, 6.163, 0.75], [10.839, 6.261, 8.625]], "O": [[7.864, 10.878, 7.125], [4.931, 4.232, 4.494], [1.579, 5.888, 11.707], [6.785, 6.934, 1.235], [3.016, 1.476, 4.483], [1.538, 10.636, 4.605], [9.735, 0.922, 3.343], [4.588, 7.42, 11.345], [0.964, 6.64, 8.474], [1.958, 11.506, 11.355], [3.854, 4.568, 0.665], [11.242, 4.225, 4.618], [6.318, 8.896, 2.954], [9.001, 6.717, 2.702], [4.149, 0.353, 2.132], [11.14, 9.043, 7.541], [6.537, 3.751, 8.966], [10.327, 10.755, 5.27], [8.568, 8.969, 0.558], [3.276, 11.747, 9.058], [8.374, 3.211, 11.196], [8.393, 10.139, 9.622], [5.724, 10.528, 9.798], [10.608, 5.342, 0.588], [1.403, 11.466, 7.042], [11.518, 8.256, 0.529], [6.731, 2.469, 3.368], [11.714, 8.678, 4.679], [4.101, 7.311, 5.529], [3.131, 5.177, 7.109], [3.984, 10.2, 3.688], [11.641, 1.607, 5.288], [3.728, 7.768, 8.13], [9.773, 7.504, 9.513], [10.843, 11.667, 7.435], [9.404, 3.402, 2.598], [8.646, 1.213, 8.668], [6.591, 8.166, 8.588], [5.771, 0.743, 5.381], [4.506, 2.581, 10.233], [1.936, 2.55, 7.111], [6.81, 8.197, 5.841], [10.54, 4.625, 9.392], [1.329, 0.081, 2.271], [5.849, 2.344, 0.782], [0.597, 6.533, 2.796], [1.868, 8.733, 6.452], [6.89, 1.076, 10.609], [10.211, 6.282, 6.951], [10.589, 11.335, 0.703], [5.222, 10.008, 0.577], [10.654, 2.549, 7.585], [6.892, 11.518, 2.589], [7.514, 3.034, 6.043], [5.835, 0.753, 8.088], [6.254, 4.832, 11.604], [4.616, 3.024, 6.702], [4.171, 5.132, 9.498], [4.398, 6.483, 2.515], [5.07, 9.969, 6.693], [5.759, 5.971, 7.159], [2.727, 2.143, 0.46], [0.44, 2.619, 2.494], [8.937, 9.497, 3.266], [1.358, 6.367, 5.489], [0.568, 1.227, 9.239]], "Ta": [[6.056, 2.615, 5.139], [8.021, 8.251, 2.212], [5.388, 8.024, 7.147], [5.356, 10.534, 2.311], [0.23, 6.511, 0.962], [6.482, 3.106, 10.826], [2.289, 6.942, 7.178]]}}, "structure_relaxed_by_dft": {"cubic_cell_side_angstrom": 11.627, "positions_angstrom": {"Bi": [[2.723, 3.722, 5.428], [1.951, 8.079, 4.204], [2.685, 3.989, 10.509], [4.113, 0.469, 10.898], [10.535, 10.467, 3.121], [6.811, 10.221, 5.124], [10.155, 9.587, 11.022], [8.641, 8.634, 7.78], [9.126, 0.933, 6.426], [4.047, 0.334, 6.873], [4.071, 2.7, 1.963], [6.326, 8.667, 10.647], [8.513, 4.83, 1.16], [10.742, 6.29, 4.612], [7.914, 1.452, 1.875], [10.076, 2.369, 9.606], [1.371, 10.78, 9.251], [5.498, 6.287, 4.228], [0.649, 1.132, 0.49]], "Nb": [[7.058, 11.571, 8.98], [5.078, 4.461, 7.935], [2.502, 11.549, 3.516], [0.504, 1.421, 7.039], [10.825, 2.601, 3.576], [0.043, 9.933, 6.216], [4.943, 6.109, 0.733], [10.63, 6.161, 8.561]], "O": [[7.824, 10.734, 7.042], [4.811, 4.196, 4.361], [1.59, 5.835, 11.504], [6.682, 6.887, 1.263], [2.939, 1.428, 4.46], [1.33, 10.423, 4.499], [9.637, 0.878, 3.302], [4.509, 7.357, 11.147], [0.925, 6.492, 8.432], [1.961, 11.254, 11.266], [3.76, 4.519, 0.659], [10.991, 4.077, 4.633], [6.126, 8.754, 3.019], [8.921, 6.708, 2.794], [3.941, 0.319, 2.079], [10.972, 8.848, 7.529], [6.602, 3.781, 8.854], [10.164, 10.604, 5.225], [8.526, 8.932, 0.66], [3.278, 11.599, 8.921], [8.292, 3.168, 11.246], [8.297, 9.972, 9.524], [5.653, 10.406, 9.651], [10.435, 5.356, 0.483], [1.475, 11.253, 6.927], [11.447, 8.229, 0.594], [6.662, 2.605, 3.205], [11.422, 8.466, 4.642], [4.02, 7.254, 5.452], [3.104, 5.077, 7.06], [3.768, 10.008, 3.646], [11.599, 1.533, 5.198], [3.651, 7.685, 8.058], [9.568, 7.376, 9.492], [10.767, 11.472, 7.366], [9.344, 3.289, 2.437], [8.596, 1.204, 8.539], [6.473, 8.024, 8.488], [5.782, 0.785, 5.215], [4.512, 2.59, 10.003], [2.061, 2.447, 7.079], [6.777, 8.089, 5.767], [10.36, 4.518, 9.292], [1.122, 0.09, 2.265], [5.712, 2.218, 0.742], [0.563, 6.397, 2.792], [1.77, 8.581, 6.361], [6.886, 1.084, 10.473], [9.943, 6.234, 6.896], [10.382, 11.335, 0.562], [5.107, 9.871, 0.555], [10.608, 2.507, 7.488], [6.682, 11.383, 2.614], [7.556, 3.028, 5.892], [5.821, 0.801, 7.944], [6.184, 4.76, 11.52], [4.657, 3.01, 6.581], [4.19, 5.138, 9.393], [4.261, 6.485, 2.477], [5.001, 9.874, 6.58], [5.708, 5.892, 6.975], [2.712, 2.12, 0.352], [0.558, 2.702, 2.422], [8.614, 9.464, 3.429], [1.324, 6.196, 5.433], [0.586, 1.154, 9.198]], "Ta": [[6.056, 2.638, 5.021], [7.888, 8.16, 2.25], [5.264, 8.008, 7.025], [5.169, 10.369, 2.304], [0.239, 6.451, 0.942], [6.387, 3.052, 10.655], [2.227, 6.817, 7.122]]}}, "run_times": ["melt and quench on the learned potential PET-MAD-S 1.6 (with VASP's single points, to correct its pressure), 6 runs (99 to 100 atoms): 7,225 to 8,790 s each on 4 vCPUs (AMD EPYC).", "r²SCAN+rVV10 relaxation in VASP, 6 runs (99 to 100 atoms): 527 to 3,224 s each on 16 vCPUs (AMD EPYC, Intel Xeon).", "r²SCAN response to a field in VASP, 4 runs (99 to 100 atoms): 1,607 to 13,694 s each on 16 vCPUs (AMD EPYC, Intel Xeon).", "r²SCAN response to a field in VASP (again, by damped steps, as the Born charges had missed their sum rule), 3 runs (99 to 100 atoms): 3,440 to 7,004 s each on 16 vCPUs (AMD EPYC).", "r²SCAN+rVV10 force constants in VASP, 3 runs (99 to 100 atoms): 535 to 818 s each on 16 vCPUs (AMD EPYC, Intel Xeon).", "r²SCAN+rVV10 elastic constants in VASP, 6 runs (99 to 100 atoms): 888 to 2,103 s each on 16 vCPUs (AMD EPYC).", "HSE06 levels in VASP, 4 runs (99 to 100 atoms): 260 to 513 s each on 16 vCPUs (AMD EPYC).", "r²SCAN optical spectrum in VASP, 4 runs (99 to 100 atoms): 506 to 780 s each on 16 vCPUs (AMD EPYC, Intel Xeon).", "r²SCAN response to a field in VASP (again, by damped steps, as the Born charges had missed their sum rule), with no result: 11,391 s on 16 vCPUs (AMD EPYC)."]}